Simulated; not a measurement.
{"formula": "YAg2SbS4", "space_group": "P2/m", "property": "infrared spectrum", "method": {"name": "r²SCAN, from the harmonic vibrations at Γ and the Born charges", "program": "dft", "known_error": "In our tests of r²SCAN on 200 measured infrared and Raman lines of 41 crystals, half of the frequencies were within 1.6% and nine in ten within 7%, soft ones worst, but no intensity was compared with a measurement."}, "notes": ["By symmetry, the optical modes are 4Ag + 2Bg, seen in Raman spectra alone; and 5Au + 10Bu, seen in infrared spectra alone.", "Only a few kinds of bond are examined in naming a mode's motion, so it may also stretch others.", "The lines are at their harmonic, transverse frequencies, and a negative one is imaginary. Stability away from Γ wasn't calculated. Intensities are areas, averaged over directions and for a mole of the formula as it's written. A relative one has the largest as 100, and is null where symmetry forbids the line. Brackets give the direction of the field that is absorbed. Only the main shares of the kinetic energy are given.", "The values leave out spin–orbit coupling.", "The remaining notes are on the crystal's structure and ground state.", "r²SCAN puts Cu's and Ag's filled d levels too high, so such a compound's gap is typically 0.6 to 1.1 eV too narrow, and can close."], "caution": "Some of these results are doubtful; see the notes after them.", "structure": {"cell": {"a": 6.645, "b": 3.972, "c": 6.937, "beta": 110.98}, "sites": [["Ag", "1a", 0, 0, 0], ["Ag", "1f", 0, 0.5, 0.5], ["Y", "1e", 0.5, 0.5, 0], ["Sb", "1g", 0.5, 0, 0.5], ["S", "2m", 0.259, 0, 0.7496], ["S", "2n", 0.2531, 0.5, 0.2466]], "relaxed_in": "r²SCAN", "starting_structure": "a calculated one from the Alexandria database"}, "values": {"infrared_active_lines": 15, "strongest_line_cm-1": null, "as_calculated_for_the_unstable_structure": {"strongest_line_cm-1": 119, "its_intensity_km_per_mol": 1548, "total_intensity_km_per_mol": 5525, "highest_polar_longitudinal_frequency_cm-1": 275, "lines": [{"frequency_cm-1": -33, "symmetry": "Au (∥ b)", "relative_intensity": 83, "raman_active": false, "kinetic_energy": "Sb 47%, S 39%", "motion": "stretches Sb–S"}, {"frequency_cm-1": 33, "symmetry": "Bu (⊥ b)", "relative_intensity": 32, "raman_active": false, "kinetic_energy": "Ag 56%, S 30%"}, {"frequency_cm-1": 37, "symmetry": "Bu (⊥ b)", "relative_intensity": 0, "raman_active": false, "kinetic_energy": "Ag 75%"}, {"frequency_cm-1": 46, "symmetry": "Au (∥ b)", "relative_intensity": 0, "raman_active": false, "kinetic_energy": "Ag 80%, Sb 17%"}, {"frequency_cm-1": 50, "symmetry": "Bu (⊥ b)", "relative_intensity": 0, "raman_active": false, "kinetic_energy": "Ag 95%"}, {"frequency_cm-1": 59, "symmetry": "Bu (⊥ b)", "relative_intensity": 2, "raman_active": false, "kinetic_energy": "Ag 36%, Y 34%, Sb 20%"}, {"frequency_cm-1": 66, "symmetry": "Au (∥ b)", "relative_intensity": 1, "raman_active": false, "kinetic_energy": "Ag 61%, Y 21%"}, {"frequency_cm-1": 83, "symmetry": "Bu (⊥ b)", "relative_intensity": 13, "raman_active": false, "kinetic_energy": "Ag 40%, Sb 36%, S 20%"}, {"frequency_cm-1": 112, "symmetry": "Au (∥ b)", "relative_intensity": 35, "raman_active": false, "kinetic_energy": "S 52%, Y 31%"}, {"frequency_cm-1": 119, "symmetry": "Bu (⊥ b)", "relative_intensity": 100, "raman_active": false, "kinetic_energy": "S 54%, Sb 19%, Y 18%", "motion": "stretches Sb–S"}, {"frequency_cm-1": 144, "symmetry": "Bu (⊥ b)", "relative_intensity": 2, "raman_active": false, "kinetic_energy": "S 40%, Y 29%, Sb 23%"}, {"frequency_cm-1": 185, "symmetry": "Ag", "relative_intensity": null, "raman_active": true, "kinetic_energy": "S 100%", "motion": "stretches Sb–S"}, {"frequency_cm-1": 188, "symmetry": "Bu (⊥ b)", "relative_intensity": 16, "raman_active": false, "kinetic_energy": "S 62%, Sb 29%", "motion": "stretches Sb–S"}, {"frequency_cm-1": 192, "symmetry": "Bg", "relative_intensity": null, "raman_active": true, "kinetic_energy": "S 100%", "motion": "stretches Sb–S"}, {"frequency_cm-1": 201, "symmetry": "Bg", "relative_intensity": null, "raman_active": true, "kinetic_energy": "S 100%", "motion": "stretches Y–S"}, {"frequency_cm-1": 203, "symmetry": "Ag", "relative_intensity": null, "raman_active": true, "kinetic_energy": "S 100%", "motion": "stretches Y–S"}, {"frequency_cm-1": 203, "symmetry": "Au (∥ b)", "relative_intensity": 32, "raman_active": false, "kinetic_energy": "S 75%, Y 25%", "motion": "stretches Y–S"}, {"frequency_cm-1": 233, "symmetry": "Bu (⊥ b)", "relative_intensity": 25, "raman_active": false, "kinetic_energy": "S 67%, Y 25%", "motion": "stretches Y–S"}, {"frequency_cm-1": 240, "symmetry": "Bu (⊥ b)", "relative_intensity": 13, "raman_active": false, "kinetic_energy": "S 64%, Y 31%", "motion": "stretches Y–S"}, {"frequency_cm-1": 243, "symmetry": "Ag", "relative_intensity": null, "raman_active": true, "kinetic_energy": "S 100%", "motion": "stretches Sb–S"}, {"frequency_cm-1": 283, "symmetry": "Ag", "relative_intensity": null, "raman_active": true, "kinetic_energy": "S 100%", "motion": "stretches Y–S"}]}}, "ground_state": {"method": "r²SCAN", "program": "dft", "energy_above_hull_meV_per_atom": 53, "magnetic_order": "none"}, "notes_on_the_results": {"notes": ["The second strongest line, at 33i cm⁻¹, is 83% as strong as the strongest, so a small error could make them change places. No line or strength counts as a value, since the structure is unstable.", "The Born charges, as means over directions and each element's atoms, are 1.72 for Ag, 3.73 for Y, 5.57 for Sb and −3.19 for S. A line's dipole needn't follow from the mean Born charges, since their principal values run from 1.06 to 2.25 for Ag, from 2.02 to 5.16 for Y, from 3.27 to 7.31 for Sb and from −4.50 to −2.08 for S.", "An imaginary frequency means that in r²SCAN the crystal would distort along that vibration. Moving the atoms along the vibration at 33i cm⁻¹ would lower the space group to P2."]}, "run_times": {"this_property": ["r²SCAN DFPT Γ-point phonons, permittivity and Born charges with their ground state (8 atoms, 140 k-points, 576-point k-mesh for the density and further k-points of its own for the field's response): 2.1 min on 16 vCPUs (Intel Xeon).", "r²SCAN DFPT Γ-point phonons with their ground state (8 atoms, 560 k-points): 2.0 min on 16 vCPUs (Intel Xeon).", "Together these used 66 vCPU-minutes."]}}